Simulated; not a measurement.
{"formula": "GdMoN3", "space_group": "C2/c", "property": "electric field gradients and quadrupole couplings", "method": {"name": "r²SCAN", "program": "dft", "known_error": "In our tests on 74 crystals, none a known magnet or with a U, 83 quadrupole couplings lay typically 10% from the measured ones, but small ones can be far off, and in four salts with nearly degenerate d orbitals Fe's Mössbauer splittings were mostly 1.6 to 3 times too large."}, "notes": ["The gradients are for atoms at rest. Vzz is the tensor's principal value of largest size. A coupling is the size of eQVzz/h, for the isotope's tabulated quadrupole moment Q (Stone, IAEA, INDC(NDS)-0833, 2021). A site's number counts its element's sites in the structure's order.", "Spin–orbit coupling is left out, which can move the gradients at and beside Gd. In our tests it moved some heavy elements' by next to nothing, and Bi's in Bi₂Se₃ by over half.", "The gradient at Gd1 and Gd2 is less sure than the known error says: in our tests on three metals, Gd's was 0.4 to 1.6 times the measured one.", "The gradients are those of the magnetic state, whose order, uneven filling of the orbitals or slight distortion can give a site a gradient or an asymmetry that the structure's symmetry forbids. Where it makes a site's atoms differ, the largest is given. An NQR line leaves out the hyperfine field of that order, which would split it.", "The remaining notes are on the crystal's structure and ground state.", "The gap in r²SCAN is typically 20 to 30% too narrow, by our tests.", "r²SCAN can choose the wrong magnetic order, or give one to a crystal that really has none."], "caution": "Some of these results are doubtful; see the notes after them.", "values": {"sites": {"Gd1": {"Vzz_1e21_V_per_m2": -12.5, "asymmetry": 0.9, "isotope": "155Gd", "quadrupole_coupling_size_MHz": 385, "highest_NQR_line_MHz": 217}, "Gd2": {"Vzz_1e21_V_per_m2": 23.2, "asymmetry": 0.25, "isotope": "155Gd", "quadrupole_coupling_size_MHz": 713, "highest_NQR_line_MHz": 361}, "Mo": {"Vzz_1e21_V_per_m2": 6.77, "asymmetry": 0.48, "isotope": "95Mo", "quadrupole_coupling_size_MHz": 3.6, "highest_NQR_line_MHz": 1.04}, "N1": {"Vzz_1e21_V_per_m2": 1.43, "asymmetry": 0.55, "Vzz_axis": "at 88° to its shortest bond (to Mo)", "isotope": "14N", "quadrupole_coupling_size_MHz": 0.706, "highest_NQR_line_MHz": 0.627}, "N2": {"Vzz_1e21_V_per_m2": -2.32, "asymmetry": 0.46, "Vzz_axis": "towards a neighbouring Mo", "isotope": "14N", "quadrupole_coupling_size_MHz": 1.15, "highest_NQR_line_MHz": 0.993}, "N3": {"Vzz_1e21_V_per_m2": 0.82, "asymmetry": 0.31, "Vzz_axis": "at 80° to its shortest bond (to Mo)", "isotope": "14N", "quadrupole_coupling_size_MHz": 0.405, "highest_NQR_line_MHz": 0.335}}}, "structure": {"cell": {"a": 10.86, "b": 9.468, "c": 6.19, "beta": 109.45}, "sites": [["Gd", "4e", 0, 0.0885, 0.25], ["Gd", "4e", 0, 0.691, 0.25], ["Mo", "8f", 0.2095, 0.4075, 0.2436], ["N", "8f", 0.112, 0.1128, 0.652], ["N", "8f", 0.1351, 0.2439, 0.1452], ["N", "8f", 0.1424, 0.4841, 0.4728]], "relaxed_in": "r²SCAN", "starting_structure": "a guess, made by putting other elements into another crystal's structure, and relaxing or resizing it with learned potentials"}, "ground_state": {"method": "r²SCAN", "program": "dft", "energy_above_hull_meV_per_atom": 0, "magnetic_order": "ferrimagnetic"}, "notes_on_the_results": {"notes": ["By Löwdin's projections, N1's p orbital along the axis of Vzz holds 1.37 electrons, and the two across it 1.39 each on average; N2's p orbital along the axis of Vzz holds 1.34 electrons, and the two across it 1.33 each on average; N3's p orbital along the axis of Vzz holds 1.40 electrons, and the two across it 1.38 each on average. These counts move charge from anions to cations, so they compare only between sites with like neighbours, and to about 0.03 electron. In our tests an imbalance of under 0.2 electron followed the gradient poorly.", "Where the asymmetry is near 1, Vzz's sign and axis say little.", "The remaining notes are on the crystal's structure and ground state.", "Its opposed Gd moments are equal, as in an antiferromagnet, and it counts as ferrimagnetic only because no symmetry relates their sites."]}, "run_times": {"this_property": ["r²SCAN single point with electric field gradients (20 atoms, 120 k-points, spin-polarised): 61 s on 16 vCPUs (Intel Xeon).", "r²SCAN single point (20 atoms, 120 k-points, spin-polarised): 34 s on 16 vCPUs (AMD EPYC).", "Together these used 25 vCPU-minutes."]}}